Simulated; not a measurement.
{"formula": "BaSnO3", "space_group": "Pm-3m", "property": "elastic stiffness", "method": {"name": "r²SCAN, from the stresses under strains of about 1% with the atoms relaxed, at 0 K", "program": "dft", "known_error": "In our tests of r²SCAN on semiconductors and insulators without moments, the bulk modulus was typically 6% from the measured one (167 crystals), and the shear modulus 4%, mostly too high (57)."}, "notes": ["The constants are the independent ones, in Voigt's notation.", "The first three moduli are a polycrystal's, as Hill's means of Reuss's and Voigt's bounds, and they give the sound speeds and the Debye temperature. The hydrostatic bulk modulus is a single crystal's, in the limit of zero pressure. The minimum conductivity is Cahill's estimate of what vibrations alone would carry in the same solid fully disordered, at high temperature, and isn't the crystal's.", "An elastically stable crystal can still have unstable vibrations.", "The values leave out spin–orbit coupling.", "The remaining notes are on the crystal's structure and ground state.", "The gap of an oxide of Zn, Cd, In or tetravalent Sn in r²SCAN is often half the real one."], "values": {"bulk_modulus_GPa": 159, "shear_modulus_GPa": 103, "young_modulus_GPa": 253, "poisson_ratio": 0.23, "elastically_stable": true, "elastic_constants_GPa": {"C11": 293, "C12": 91.5, "C44": 104}, "density_g_per_cm3": 7.16, "hydrostatic_bulk_modulus_GPa": 159, "bulk_modulus_bounds_GPa": [159, 159], "shear_modulus_bounds_GPa": [103, 103], "universal_anisotropy_index": 0.0, "bulk_over_shear_modulus": 1.54, "young_moduli_along_x_y_z_GPa": [249, 249, 249], "linear_compressibilities_along_x_y_z_per_TPa": [2.1, 2.1, 2.1], "longitudinal_sound_speed_km_per_s": 6.42, "transverse_sound_speed_km_per_s": 3.79, "mean_sound_speed_km_per_s": 4.2, "debye_temperature_K": 517, "minimum_lattice_thermal_conductivity_W_per_m_K": 1.3}, "measured": ["The measured bulk modulus is 176 GPa, at room temperature, by x-ray diffraction under pressure, on a powder (Phelan et al., Journal of Solid State Chemistry, 2018).", "The measured isotropic Young's modulus is 244 GPa, at 95% of the theoretical density, on a polycrystal (Maekawa et al., Journal of Alloys and Compounds, 2005).", "The measured longitudinal speed of sound is 6.37 km/s, at 95% of full density, at room temperature, by ultrasonic pulse-echo, on a polycrystal (Maekawa, thesis, 2008).", "The measured transverse speed of sound is 3.81 km/s, at 95% of the theoretical density, at room temperature, by ultrasonic pulse-echo, on a sintered polycrystal (Maekawa, thesis, 2008).", "The measured Debye temperature is 522 K, at 95% of full density, from the speeds of sound, on a polycrystal (Maekawa, thesis, 2008).", "A bulk modulus that is fitted to volumes under pressure depends on how fast the fit lets it rise with pressure, and can be off by several per cent. At room temperature it also tends to lie below its value at 0 K.", "Crystals usually soften as they warm, so a modulus that is measured at room temperature tends to lie below the true one at 0 K.", "Measured: Debye temperature 497 K (cubic, single crystal, calorimetric).", "Measured: Debye temperature 497 K (single crystal, calorimetric, flux-grown, undoped).", "Measured: Poisson's ratio 0.221 (polycrystal, 95% dense, ultrasonic pulse-echo).", "Measured: Poisson's ratio 0.22 (ceramic, 298 K, 95% dense, derived from measured E and G).", "Measured: Poisson's ratio 0.22 (cubic, ceramic, 298 K, about 95% dense, derived from measured E and G).", "Measured: Young's modulus 244 GPa (ceramic, 298 K, 95% dense).", "Measured: bulk modulus 146 GPa (cubic, ceramic).", "Measured: bulk modulus 145.8 GPa (polycrystal, 95% dense, ultrasonic pulse-echo).", "Measured: density 7.24 g/cm³.", "Measured: density 7.23 g/cm³ (cubic, calculated from lattice constant).", "Measured: longitudinal speed of sound 6.373 km/s (polycrystal, 95% dense, ultrasonic pulse-echo).", "Measured: longitudinal speed of sound 6150 m/s (cubic perovskite).", "Measured: shear modulus 99.9 GPa (ceramic, 298 K, 95% dense).", "Measured: shear modulus 99.9 GPa (cubic, ceramic).", "Measured: shear modulus 99.9 GPa (cubic, ceramic, 298 K, about 95% dense).", "Measured: transverse speed of sound 3333 m/s (cubic perovskite).", "Measured: transverse speed of sound 3814 m/s (cubic, ceramic, ultrasonic pulse-echo)."], "structure": {"cell": {"a": 4.131}, "sites": [["Ba", "1a", 0, 0, 0], ["Sn", "1b", 0.5, 0.5, 0.5], ["O", "3c", 0, 0.5, 0.5]], "relaxed_in": "r²SCAN", "starting_structure": "a calculated one from the Open Quantum Materials Database"}, "ground_state": {"method": "r²SCAN", "program": "dft", "energy_above_hull_meV_per_atom": 0, "magnetic_order": "none"}, "notes_on_the_results": {"notes": ["The remaining notes are on the crystal's structure and ground state.", "The crystal's relaxation began in space group I4/mcm with 10 atoms in the primitive cell, and ended within 0.03 Å of the higher symmetry of space group Pm-3m."]}, "run_times": {"this_property": ["r²SCAN relaxation in a fixed cell for the elastic constants, 2 runs (5 atoms, 256 k-points, 1 step): 10 s each on 4 vCPUs (AMD EPYC)."]}}